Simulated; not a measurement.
{"formula": "Sr2CoO2Cl2", "space_group": "I4/mmm", "property": "magnetic ordering temperature, exchange couplings and magnons", "method": {"name": "r²SCAN linear response, with a classical Monte Carlo", "program": "The DFT code and UppASD 6.0.2", "known_error": "On insulators it came within a fifth of the measured ordering temperature for 10 of 16 in our first test, but within a quarter for only 3 of 11 in a second, where it gave 0.5 to 5 times the measured one."}, "notes": ["The spins are turned slightly, with all the electrons free to relax, and the energy is mapped on E = −Σ J e·e over pairs of unit vectors, so a positive J favours parallel spins.", "The magnons are from linear spin-wave theory without anisotropy.", "The response is on a k-mesh of 72 points, with 152 empty bands and a smearing of 0.05 eV.", "The response leaves out the U with which the crystal was relaxed.", "The Curie–Weiss temperature is much rougher than an ordering temperature, and can have the wrong sign where couplings compete.", "A coupling's neighbours are the number of such pairs that an atom of its first site has, on average.", "With the same couplings, quantum spins S would have mean-field and Curie–Weiss temperatures (S + 1)/S times as large as these classical ones.", "The remaining notes are on the crystal's structure and ground state.", "In our tests on oxides, the gap in r²SCAN with a U missed measured ones by 0.5 eV on average, and was about as often too wide as too narrow.", "r²SCAN+U can choose the wrong magnetic order, or give one to a crystal that really has none."], "caution": "Some of these results are doubtful; see the notes after them.", "values": {"neel_temperature_K": 170, "mean_field_temperature_K": 371, "curie_weiss_temperature_K": -315, "model_keeps_the_order": true, "magnon_bandwidth_meV": 72, "fastest_magnon_speed_km_per_s": 31, "slowest_magnon_speed_km_per_s": 0.4, "mean_spins_with_what_they_induce_μB": {"Co": 2.84}, "chief_couplings": [{"pair": "Co–Co", "distance_Å": 4.06, "neighbours": 4, "spins": "opposed", "J_meV": -21.7}, {"pair": "Co–Co", "distance_Å": 5.74, "neighbours": 4, "spins": "parallel", "J_meV": 1.7}, {"pair": "Co–Co", "distance_Å": 9.07, "neighbours": 8, "spins": "opposed", "J_meV": -0.3}, {"pair": "Co–Co", "distance_Å": 11.48, "neighbours": 4, "spins": "parallel", "J_meV": 0.07}, {"pair": "Co–Co", "distance_Å": 11.48, "neighbours": 8, "spins": "half opposed", "J_meV": 0.0}]}, "structure": {"cell": {"a": 4.057, "c": 15.214}, "sites": [["Sr", "4e", 0, 0, 0.3927], ["Co", "2a", 0, 0, 0], ["O", "4c", 0, 0.5, 0], ["Cl", "4e", 0, 0, 0.1799]], "relaxed_in": "r²SCAN+U (U = 2.3 eV on Co)", "starting_structure": "a calculated one from the Materials Project"}, "ground_state": {"method": "r²SCAN+U", "program": "dft", "energy_above_hull_meV_per_atom": 0, "magnetic_order": "antiferromagnetic"}, "notes_on_the_results": {"notes": ["In this calculation it is an insulator.", "All of one atom's couplings add up to: Co +96.0 meV. In such a sum each counts as positive where it favours this order. The model fades them out between 7 and 14 Å, and each sum is of the faded ones, though the chief couplings are given whole. In the model, parallel spins lie 89 meV per spin above this order, with the structure held.", "In the model this order is stable against every small turn, so no spiral, canting or other order lies lower.", "In one direction its order has next to no stiffness, since its layers or chains are hardly coupled or since couplings cancel, and a lone layer or chain of such spins never quite orders. So the Monte Carlo's figure is only an estimate: the temperature at which the order spreads across the finite sample that was simulated, or across one of its layers. Whether and where the real crystal orders would depend on its anisotropy and on quantum fluctuations, which are left out."]}, "run_times": {"this_property": ["r²SCAN single point (14 atoms, 75 k-points, spin-polarised, light settings): 21 s on 4 vCPUs (AMD EPYC).", "r²SCAN single point with exchange couplings (14 atoms, 72 k-points, spin-polarised): 76 s on 16 vCPUs (AMD EPYC).", "UppASD, classical Heisenberg Monte Carlo temperature scan with the model's ground state and spin waves (2 spins and 84 couplings per cell, supercells of some thousands of spins): 43 s on 16 vCPUs (AMD EPYC).", "Together these used 33 vCPU-minutes."]}}